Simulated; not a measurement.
{"reaction": "BHI2 → BHI + I", "what": "Loss of I from diiodoborane as a radical, in the gas", "about": "Each species is calculated as one uncharged molecule in vacuum, in its lowest form found, whatever its form in a real solid, liquid or vapour. Molecules are chosen to fill series, and some have never been made.", "series": ["Loss of I from MHI2 as a radical, in the gas", "Loss of X from BHX2 as a radical, in the gas", "Loss of I from BIₙH₃₋ₙ as a radical, in the gas"], "method": {"program": "The DFT code, in Gaussian basis sets, with all electrons and scalar relativity (X2C).", "structures": "Shapes, conformers and spins were searched with the learned potential OrbMol-v2. The lowest few of each spin were then relaxed in PBE0-D3(BJ), which also gave the harmonic vibrations. That used x2c-TZVPPall on C and H, and the energies' basis on other atoms.", "energies": "Single points on those structures, each with a search for lower electronic states, in x2c-TZVPPall (quadruple zeta from K on) with added diffuse functions, and with no counterpoise correction. Open shells are unrestricted, and so is a singlet where that lowers it. Each species has the spin that is lowest in ωB97M-V, which is the main method. ωB97M(2) is a double hybrid.", "CCSD(T)": "On restricted Hartree–Fock orbitals, in x2c-TZVPPall, plus MP2's change on going to x2c-QZVPPall with added diffuse functions. Hf to Hg instead have cc-pwCVTZ-PP and cc-pwCVQZ-PP, with core potentials. The valence is correlated, with any shells just under it, and the rest is frozen. It isn't extrapolated to a complete basis.", "thermal_terms": "An ideal gas at 1 bar, of rigid rotors with PBE0-D3(BJ)'s unscaled harmonic vibrations. The entropy of modes under about 100 cm⁻¹ is damped by Grimme's formula. Only one conformer counts, so entropies and free energies of floppy molecules are rough. All the methods share these terms, and the spin–orbit shift.", "charges_and_bond_orders": "Intrinsic charges and spin populations come from the DFT code's own form of intrinsic atomic orbitals, and bond orders are Wiberg–Mayer indices in similar orbitals.", "spin_orbit_coupling": "Its shift is that of self-consistent two-component PBE0, in a triple-zeta basis with spin–orbit core potentials on heavy atoms. A light degenerate radical has its first-order lowering instead, and a free F, Cl or Br atom has its hydride's shift plus that lowering (an atom's from the DFT code's built-in PBE atom)."}, "check_against_measurements": "This reaction counts as unchecked, as the check had too few cases like it. On 36 measured main-group bond enthalpies (nearly all to H, halogens or alkyls, and none of them to Ga or In), ωB97M-V is off by a mean of 10 kJ/mol (3.1%), and passes the marks that were set beforehand.", "check_of_the_search": "Of 139 random reactions that were searched again, with 2.5 times the effort and other random starts, 0 of 263 species and 2 of 32 saddles came out over 4 kJ/mol lower. The largest fall in a barrier was 41 kJ/mol (13%). The reaction enthalpies moved by a mean of 0.1 kJ/mol (0.04%). That leaves out 1 whose repeat hadn't ended.", "products_less_reactants": {"enthalpy_at_298_K_kJ_per_mol": {"ωB97M-V": 337.8, "PBE0-D3(BJ)": 340.0, "r²SCAN-D4": 329.0, "ωB97M(2)": 346.4, "CCSD(T)": 341.7}, "agreement": "The 5 values agree on its sign. They span 17 kJ/mol, or 5% of ωB97M-V's.", "its_parts_kJ_per_mol": {"ωB97M-V electronic energy": 375.4, "spin–orbit shift": -31.6, "PBE0-D3(BJ) zero-point energy": -9.7, "heating to 298 K": 3.7}, "PBE0-D3(BJ)_entropy_at_298_K_J_per_mol_K": 133, "ωB97M-V_Gibbs_energy_at_1_bar_kJ_per_mol": {"298 K": 298, "500 K": 271, "700 K": 243}, "D3(BJ)_dispersion's_part_of_PBE0's_value_kJ_per_mol": 6.4}, "the_broken_bond_in_PBE0-D3(BJ)": {"ligand": "I", "distances_Å": {"B–I": 2.101}, "bond_order": 1.34, "relaxed_force_constant_N_per_m": 238, "ligand's_intrinsic_charge_e": 0.11, "ligand's_Bader_charge_e": -0.27, "electronic_energy_to_part_the_unrelaxed_fragments_kJ_per_mol": 378, "their_relaxation_afterwards_kJ_per_mol": {"the rest": -2, "the ligand": 0}}, "ceilings_on_the_rate": {"method": "A rough ceiling, as no path was searched: the equilibrium constant, times the rate at which the two products would rejoin if every collision of hard spheres 5 Å across did so, and at most kT/h. A barrier to rejoining, a change of spin or the need to line up makes the real rate lower, perhaps by powers of ten. It's the forward rate alone, in the high-pressure limit, so a small molecule at a reactor's pressure can be far slower, and a surface far faster. The rates aren't checked against measurements, and an error of 10 kJ/mol changes one 8-fold at 300 °C. The methods share their entropies, whose error can be tenfold too, and isn't in the spread.", "200 °C": {"log10_of_the_rate_per_s": {"ωB97M-V": -20.6, "PBE0-D3(BJ)": -20.9, "r²SCAN-D4": -19.7, "ωB97M(2)": -21.6, "CCSD(T)": -21.1}, "spread_across_methods_in_powers_of_ten": 1.9, "in_ωB97M-V": {"set_by": "the products' parting", "ΔH_kJ_per_mol": 338, "log10_of_the_prefactor_of_exp(−ΔH/RT)_per_s": 16.7}}, "300 °C": {"log10_of_the_rate_per_s": {"ωB97M-V": -14.1, "PBE0-D3(BJ)": -14.3, "r²SCAN-D4": -13.3, "ωB97M(2)": -14.9, "CCSD(T)": -14.5}, "spread_across_methods_in_powers_of_ten": 1.6, "in_ωB97M-V": {"set_by": "the products' parting", "ΔH_kJ_per_mol": 338, "log10_of_the_prefactor_of_exp(−ΔH/RT)_per_s": 16.7}}, "400 °C": {"log10_of_the_rate_per_s": {"ωB97M-V": -9.6, "PBE0-D3(BJ)": -9.8, "r²SCAN-D4": -8.9, "ωB97M(2)": -10.2, "CCSD(T)": -9.9}, "spread_across_methods_in_powers_of_ten": 1.3, "in_ωB97M-V": {"set_by": "the products' parting", "ΔH_kJ_per_mol": 338, "log10_of_the_prefactor_of_exp(−ΔH/RT)_per_s": 16.7}}}, "species": [{"species": "BHI2", "name": "diiodoborane", "formula": "HBI2", "spin": "singlet", "starts_relaxed": {"by the learned potential": 16, "by DFT, until clearly higher": 3}, "in_PBE0-D3(BJ)": {"bonds_to_the_centre": [{"ligand": "H", "count": 1, "distances_Å": {"B–H": 1.185}, "bond_order": 0.96, "relaxed_force_constant_N_per_m": 395, "ligand's_intrinsic_charge_e": 0.06}, {"ligand": "I", "count": 2, "distances_Å": {"B–I": 2.101}, "bond_order": 1.34, "relaxed_force_constant_N_per_m": 238, "ligand's_intrinsic_charge_e": 0.11}], "angles_degrees": {"H–B–I": [119], "I–B–I": [123]}, "centre's_charge_e": {"intrinsic": -0.28, "Bader": 1.15}, "dipole_moment_D": 0.14, "highest_filled_level_eV": -7.65, "orbital_gap_eV": 5.27, "zero_point_energy_kJ_per_mol": 34.0, "entropy_at_298_K_J_per_mol_K": 307, "strongest_harmonic_infrared_bands_[cm⁻¹,km/mol]": [[505, 4], [706, 188], [979, 215], [2698, 41]], "atoms_Å": "B 0.000 0.000 0.000; H -0.428 0.376 -1.039; I -1.323 -0.219 1.617; I 2.052 -0.421 0.153"}}, {"species": "BHI", "name": "hydridoiodoboron", "formula": "HBI", "spin": "doublet", "⟨S²⟩_in_ωB97M-V": 0.753, "starts_relaxed": {"by the learned potential": 8, "by DFT, until clearly higher": 3}, "in_PBE0-D3(BJ)": {"bonds_to_the_centre": [{"ligand": "H", "count": 1, "distances_Å": {"B–H": 1.192}, "bond_order": 0.98, "relaxed_force_constant_N_per_m": 381, "ligand's_intrinsic_charge_e": 0.04}, {"ligand": "I", "count": 1, "distances_Å": {"B–I": 2.075}, "bond_order": 1.54, "relaxed_force_constant_N_per_m": 252, "ligand's_intrinsic_charge_e": 0.16}], "angles_degrees": {"H–B–I": [124]}, "centre's_charge_e": {"intrinsic": -0.2, "Bader": 0.91}, "centre's_intrinsic_spin_population": 0.93, "dipole_moment_D": 0.5, "highest_filled_level_eV": -6.08, "orbital_gap_eV": 3.63, "zero_point_energy_kJ_per_mol": 24.3, "entropy_at_298_K_J_per_mol_K": 259, "strongest_harmonic_infrared_bands_[cm⁻¹,km/mol]": [[634, 50], [770, 14], [2654, 71]], "atoms_Å": "B 0.000 0.000 0.000; H 0.880 -0.785 -0.169; I -0.451 0.882 1.823"}}, {"species": "I", "name": "iodine atom", "formula": "I", "smiles": "[I]", "spin": "doublet", "⟨S²⟩_in_ωB97M-V": 0.753}], "run_times": ["search over shapes, conformers and spins, with the learned potential OrbMol-v2, 2 runs (3 to 4 atoms): 8 to 15 s each on 4 vCPUs (AMD EPYC).", "PBE0-D3(BJ) relaxations and vibrations, in the DFT code, 3 runs (1 to 4 atoms): 6 to 146 s each on 4 vCPUs (AMD EPYC).", "single points in four functionals, with PBE0's charges and bond orders, in the DFT code, 3 runs (1 to 4 atoms): 7 to 54 s each on 4 vCPUs (AMD EPYC).", "PBE0 single points without and with spin–orbit coupling, in the DFT code, 3 runs (1 to 4 atoms): 4 to 13 s each on 4 vCPUs (AMD EPYC).", "CCSD(T) in a triple-zeta basis, and MP2 in a quadruple-zeta one, in the DFT code (4 atoms): 19 s on 8 vCPUs (AMD EPYC).", "CCSD(T) in a triple-zeta basis, and MP2 in a quadruple-zeta one, in the DFT code, 2 runs (1 to 3 atoms): 5 to 13 s each on 4 vCPUs (AMD EPYC).", "PBE0-D3(BJ) single points of the two unrelaxed fragments, in the DFT code (3 atoms): 7 s on 4 vCPUs (AMD EPYC)."]}